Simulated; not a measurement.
{"formula": "CsTbSiS4", "space_group": "P2_12_12_1", "property": "shifts of the vibrations at Γ with pressure", "method": {"name": "harmonic modes at Γ, from force constants by displacements in r²SCAN+rVV10, in cells with 2% less and more volume, with the shape and atoms relaxed", "program": "Our DFT code, with our own scripts for the modes and their slopes", "known_error": "In our tests on 14 insulators without moments, half of 62 measured slopes, all under 10 cm⁻¹ per GPa, were met within 0.4, and nine in ten within 1.1."}, "notes": ["A Grüneisen parameter is −d ln ν/d ln V, and a slope is that times the frequency over the bulk modulus, both at zero pressure and 0 K.", "Under 50 cm⁻¹ neither a Grüneisen parameter nor a slope counts as a value, since a small error in the forces can change them much.", "In our tests, two codes' Grüneisen parameters differed by up to 0.15 for lines above 170 cm⁻¹, and mostly by up to 0.4 for those from 90 to 150, and none under 90 was compared. For a line near 90 cm⁻¹ that pressure softens fast, they were −5.9 and −4.4.", "Polar modes are taken at their transverse frequencies.", "Our tests of these vibrations against measurement had no crystal with a partly filled 4f shell in the core.", "The remaining notes are on the crystal's structure and ground state.", "Tb is calculated as trivalent, with its 4f electrons held in the core, so their moment and levels are left out. Its PAW file is pslibrary's, regenerated with an added f projector that was set by agreement with VASP.", "The gap in r²SCAN+rVV10 is usually too narrow, but the 4f levels that are left out, above all Pr's and Tb's, can really lie inside a wide gap, and make the real one narrower still."], "values": {"highest_mode_slope_cm-1_per_GPa": 8.2, "highest_mode_gruneisen_parameter": 0.4, "least_gruneisen_parameter_of_modes_from_50_cm-1": 0.19, "modes": [{"frequency_cm-1": 20, "symmetry": "B1", "allowed_in": "Raman and infrared", "gruneisen_parameter": null, "slope_cm-1_per_GPa": null, "kinetic_energy_and_motion": "Tb 52%, S 39%"}, {"frequency_cm-1": 25, "symmetry": "A", "allowed_in": "Raman", "gruneisen_parameter": null, "slope_cm-1_per_GPa": null, "kinetic_energy_and_motion": "Tb 47%, S 33%"}, {"frequency_cm-1": 31, "symmetry": "A", "allowed_in": "Raman", "gruneisen_parameter": null, "slope_cm-1_per_GPa": null, "kinetic_energy_and_motion": "Cs 99%"}, {"frequency_cm-1": 38, "symmetry": "B3", "allowed_in": "Raman and infrared", "gruneisen_parameter": null, "slope_cm-1_per_GPa": null, "kinetic_energy_and_motion": "Cs 69%, Tb 18%"}, {"frequency_cm-1": 40, "symmetry": "B2", "allowed_in": "Raman and infrared", "gruneisen_parameter": null, "slope_cm-1_per_GPa": null, "kinetic_energy_and_motion": "Cs 99%"}, {"frequency_cm-1": 41, "symmetry": "B1", "allowed_in": "Raman and infrared", "gruneisen_parameter": null, "slope_cm-1_per_GPa": null, "kinetic_energy_and_motion": "Cs 98%"}, {"frequency_cm-1": 43, "symmetry": "B1", "allowed_in": "Raman and infrared", "gruneisen_parameter": null, "slope_cm-1_per_GPa": null, "kinetic_energy_and_motion": "Cs 91%"}, {"frequency_cm-1": 50, "symmetry": "B3", "allowed_in": "Raman and infrared", "gruneisen_parameter": null, "slope_cm-1_per_GPa": null, "kinetic_energy_and_motion": "Tb 50%, S 30%"}, {"frequency_cm-1": 55, "symmetry": "B2", "allowed_in": "Raman and infrared", "gruneisen_parameter": 1.7, "slope_cm-1_per_GPa": 3.3, "kinetic_energy_and_motion": "Cs 63%, Tb 25%"}, {"frequency_cm-1": 55, "symmetry": "B3", "allowed_in": "Raman and infrared", "gruneisen_parameter": 1.2, "slope_cm-1_per_GPa": 2.3, "kinetic_energy_and_motion": "Cs 81%"}, {"frequency_cm-1": 58, "symmetry": "A", "allowed_in": "Raman", "gruneisen_parameter": 1.3, "slope_cm-1_per_GPa": 2.7, "kinetic_energy_and_motion": "Cs 79%"}, {"frequency_cm-1": 66, "symmetry": "A", "allowed_in": "Raman", "gruneisen_parameter": 2.5, "slope_cm-1_per_GPa": 5.9, "kinetic_energy_and_motion": "Cs 93%"}, {"frequency_cm-1": 70, "symmetry": "B3", "allowed_in": "Raman and infrared", "gruneisen_parameter": 2.9, "slope_cm-1_per_GPa": 7.3, "kinetic_energy_and_motion": "Cs 94%"}, {"frequency_cm-1": 81, "symmetry": "B2", "allowed_in": "Raman and infrared", "gruneisen_parameter": 1.2, "slope_cm-1_per_GPa": 3.5, "kinetic_energy_and_motion": "Cs 51%, Tb 37%"}, {"frequency_cm-1": 83, "symmetry": "A", "allowed_in": "Raman", "gruneisen_parameter": 0.6, "slope_cm-1_per_GPa": 1.9, "kinetic_energy_and_motion": "Tb 82%, S 15%"}, {"frequency_cm-1": 85, "symmetry": "B2", "allowed_in": "Raman and infrared", "gruneisen_parameter": 1.5, "slope_cm-1_per_GPa": 4.6, "kinetic_energy_and_motion": "Tb 48%, Cs 44%"}, {"frequency_cm-1": 86, "symmetry": "B1", "allowed_in": "Raman and infrared", "gruneisen_parameter": 2.8, "slope_cm-1_per_GPa": 8.5, "kinetic_energy_and_motion": "Cs 62%, Tb 26%"}, {"frequency_cm-1": 88, "symmetry": "B1", "allowed_in": "Raman and infrared", "gruneisen_parameter": 0.6, "slope_cm-1_per_GPa": 1.9, "kinetic_energy_and_motion": "Tb 83%"}, {"frequency_cm-1": 88, "symmetry": "B3", "allowed_in": "Raman and infrared", "gruneisen_parameter": 0.5, "slope_cm-1_per_GPa": 1.4, "kinetic_energy_and_motion": "Tb 86%"}, {"frequency_cm-1": 89, "symmetry": "A", "allowed_in": "Raman", "gruneisen_parameter": 0.6, "slope_cm-1_per_GPa": 1.7, "kinetic_energy_and_motion": "Tb 74%, S 20%"}, {"frequency_cm-1": 89, "symmetry": "B2", "allowed_in": "Raman and infrared", "gruneisen_parameter": 0.6, "slope_cm-1_per_GPa": 1.9, "kinetic_energy_and_motion": "Tb 72%, S 19%"}, {"frequency_cm-1": 103, "symmetry": "B2", "allowed_in": "Raman and infrared", "gruneisen_parameter": 0.4, "slope_cm-1_per_GPa": 1.4, "kinetic_energy_and_motion": "S 68%, Tb 24%; stretches Tb–S"}, {"frequency_cm-1": 103, "symmetry": "A", "allowed_in": "Raman", "gruneisen_parameter": 0.5, "slope_cm-1_per_GPa": 1.7, "kinetic_energy_and_motion": "S 67%, Tb 23%; stretches Tb–S"}, {"frequency_cm-1": 128, "symmetry": "B3", "allowed_in": "Raman and infrared", "gruneisen_parameter": 1.2, "slope_cm-1_per_GPa": 5.7, "kinetic_energy_and_motion": "S 67%, Si 21%; shifts SiS₄ groups"}, {"frequency_cm-1": 128, "symmetry": "B1", "allowed_in": "Raman and infrared", "gruneisen_parameter": 1.2, "slope_cm-1_per_GPa": 5.5, "kinetic_energy_and_motion": "S 67%, Si 22%; shifts SiS₄ groups"}, {"frequency_cm-1": 136, "symmetry": "B2", "allowed_in": "Raman and infrared", "gruneisen_parameter": 1.5, "slope_cm-1_per_GPa": 7.4, "kinetic_energy_and_motion": "S 81%"}, {"frequency_cm-1": 137, "symmetry": "A", "allowed_in": "Raman", "gruneisen_parameter": 1.6, "slope_cm-1_per_GPa": 8.1, "kinetic_energy_and_motion": "S 81%"}, {"frequency_cm-1": 147, "symmetry": "A", "allowed_in": "Raman", "gruneisen_parameter": 1.1, "slope_cm-1_per_GPa": 5.5, "kinetic_energy_and_motion": "S 75%, Tb 17%; stretches Tb–S"}, {"frequency_cm-1": 148, "symmetry": "B2", "allowed_in": "Raman and infrared", "gruneisen_parameter": 1.1, "slope_cm-1_per_GPa": 5.7, "kinetic_energy_and_motion": "S 75%, Tb 16%; stretches Tb–S"}, {"frequency_cm-1": 149, "symmetry": "B1", "allowed_in": "Raman and infrared", "gruneisen_parameter": 0.7, "slope_cm-1_per_GPa": 3.9, "kinetic_energy_and_motion": "S 51%, Tb 35%"}, {"frequency_cm-1": 150, "symmetry": "B3", "allowed_in": "Raman and infrared", "gruneisen_parameter": 0.8, "slope_cm-1_per_GPa": 4.5, "kinetic_energy_and_motion": "S 75%, Tb 19%"}, {"frequency_cm-1": 152, "symmetry": "B1", "allowed_in": "Raman and infrared", "gruneisen_parameter": 1.1, "slope_cm-1_per_GPa": 5.8, "kinetic_energy_and_motion": "S 83%; turns SiS₄ groups"}, {"frequency_cm-1": 153, "symmetry": "B3", "allowed_in": "Raman and infrared", "gruneisen_parameter": 1.0, "slope_cm-1_per_GPa": 5.4, "kinetic_energy_and_motion": "S 76%, Tb 17%; stretches Tb–S"}, {"frequency_cm-1": 156, "symmetry": "B1", "allowed_in": "Raman and infrared", "gruneisen_parameter": 1.2, "slope_cm-1_per_GPa": 6.5, "kinetic_energy_and_motion": "S 81%; turns SiS₄ groups"}, {"frequency_cm-1": 158, "symmetry": "B2", "allowed_in": "Raman and infrared", "gruneisen_parameter": 0.7, "slope_cm-1_per_GPa": 3.8, "kinetic_energy_and_motion": "S 72%, Si 20%"}, {"frequency_cm-1": 158, "symmetry": "A", "allowed_in": "Raman", "gruneisen_parameter": 0.7, "slope_cm-1_per_GPa": 4.2, "kinetic_energy_and_motion": "S 72%, Si 21%"}, {"frequency_cm-1": 159, "symmetry": "B3", "allowed_in": "Raman and infrared", "gruneisen_parameter": 1.1, "slope_cm-1_per_GPa": 6.2, "kinetic_energy_and_motion": "S 77%; turns SiS₄ groups"}, {"frequency_cm-1": 168, "symmetry": "B1", "allowed_in": "Raman and infrared", "gruneisen_parameter": 0.9, "slope_cm-1_per_GPa": 5.7, "kinetic_energy_and_motion": "S 60%, Tb 26%; stretches Tb–S"}, {"frequency_cm-1": 173, "symmetry": "B3", "allowed_in": "Raman and infrared", "gruneisen_parameter": 0.79, "slope_cm-1_per_GPa": 4.9, "kinetic_energy_and_motion": "S 47%, Tb 29%, Si 23%"}, {"frequency_cm-1": 177, "symmetry": "A", "allowed_in": "Raman", "gruneisen_parameter": 0.86, "slope_cm-1_per_GPa": 5.4, "kinetic_energy_and_motion": "S 72%, Tb 16%; stretches Tb–S"}, {"frequency_cm-1": 177, "symmetry": "B2", "allowed_in": "Raman and infrared", "gruneisen_parameter": 0.85, "slope_cm-1_per_GPa": 5.4, "kinetic_energy_and_motion": "S 72%, Tb 16%; stretches Tb–S"}, {"frequency_cm-1": 188, "symmetry": "A", "allowed_in": "Raman", "gruneisen_parameter": 1.08, "slope_cm-1_per_GPa": 7.3, "kinetic_energy_and_motion": "S 89%; turns SiS₄ groups"}, {"frequency_cm-1": 189, "symmetry": "B2", "allowed_in": "Raman and infrared", "gruneisen_parameter": 1.09, "slope_cm-1_per_GPa": 7.4, "kinetic_energy_and_motion": "S 89%; turns SiS₄ groups"}, {"frequency_cm-1": 193, "symmetry": "B3", "allowed_in": "Raman and infrared", "gruneisen_parameter": 0.81, "slope_cm-1_per_GPa": 5.6, "kinetic_energy_and_motion": "S 99%; turns SiS₄ groups"}, {"frequency_cm-1": 194, "symmetry": "B1", "allowed_in": "Raman and infrared", "gruneisen_parameter": 0.84, "slope_cm-1_per_GPa": 5.8, "kinetic_energy_and_motion": "S 99%; turns SiS₄ groups"}, {"frequency_cm-1": 207, "symmetry": "A", "allowed_in": "Raman", "gruneisen_parameter": 0.75, "slope_cm-1_per_GPa": 5.6, "kinetic_energy_and_motion": "S 93%; bends SiS₄ groups"}, {"frequency_cm-1": 208, "symmetry": "B2", "allowed_in": "Raman and infrared", "gruneisen_parameter": 0.72, "slope_cm-1_per_GPa": 5.3, "kinetic_energy_and_motion": "S 93%; bends SiS₄ groups"}, {"frequency_cm-1": 225, "symmetry": "B1", "allowed_in": "Raman and infrared", "gruneisen_parameter": 0.68, "slope_cm-1_per_GPa": 5.5, "kinetic_energy_and_motion": "S 96%; bends SiS₄ groups"}, {"frequency_cm-1": 225, "symmetry": "B3", "allowed_in": "Raman and infrared", "gruneisen_parameter": 0.7, "slope_cm-1_per_GPa": 5.7, "kinetic_energy_and_motion": "S 96%; bends SiS₄ groups"}, {"frequency_cm-1": 228, "symmetry": "A", "allowed_in": "Raman", "gruneisen_parameter": 0.23, "slope_cm-1_per_GPa": 1.9, "kinetic_energy_and_motion": "S 90%; bends SiS₄ groups"}, {"frequency_cm-1": 228, "symmetry": "B2", "allowed_in": "Raman and infrared", "gruneisen_parameter": 0.24, "slope_cm-1_per_GPa": 1.9, "kinetic_energy_and_motion": "S 90%; bends SiS₄ groups"}, {"frequency_cm-1": 241, "symmetry": "B3", "allowed_in": "Raman and infrared", "gruneisen_parameter": 0.19, "slope_cm-1_per_GPa": 1.6, "kinetic_energy_and_motion": "S 89%; bends SiS₄ groups"}, {"frequency_cm-1": 241, "symmetry": "B1", "allowed_in": "Raman and infrared", "gruneisen_parameter": 0.2, "slope_cm-1_per_GPa": 1.7, "kinetic_energy_and_motion": "S 89%; bends SiS₄ groups"}, {"frequency_cm-1": 252, "symmetry": "A", "allowed_in": "Raman", "gruneisen_parameter": 0.43, "slope_cm-1_per_GPa": 3.8, "kinetic_energy_and_motion": "S 94%; bends SiS₄ groups"}, {"frequency_cm-1": 253, "symmetry": "B2", "allowed_in": "Raman and infrared", "gruneisen_parameter": 0.41, "slope_cm-1_per_GPa": 3.8, "kinetic_energy_and_motion": "S 94%; bends SiS₄ groups"}, {"frequency_cm-1": 264, "symmetry": "B1", "allowed_in": "Raman and infrared", "gruneisen_parameter": 0.4, "slope_cm-1_per_GPa": 3.7, "kinetic_energy_and_motion": "S 90%; bends SiS₄ groups"}, {"frequency_cm-1": 268, "symmetry": "B3", "allowed_in": "Raman and infrared", "gruneisen_parameter": 0.42, "slope_cm-1_per_GPa": 4.0, "kinetic_energy_and_motion": "S 92%; bends SiS₄ groups"}, {"frequency_cm-1": 276, "symmetry": "A", "allowed_in": "Raman", "gruneisen_parameter": 0.4, "slope_cm-1_per_GPa": 4.0, "kinetic_energy_and_motion": "S 90%; bends SiS₄ groups"}, {"frequency_cm-1": 276, "symmetry": "B2", "allowed_in": "Raman and infrared", "gruneisen_parameter": 0.41, "slope_cm-1_per_GPa": 4.0, "kinetic_energy_and_motion": "S 90%; bends SiS₄ groups"}, {"frequency_cm-1": 279, "symmetry": "B1", "allowed_in": "Raman and infrared", "gruneisen_parameter": 0.35, "slope_cm-1_per_GPa": 3.5, "kinetic_energy_and_motion": "S 91%; bends SiS₄ groups"}, {"frequency_cm-1": 279, "symmetry": "B3", "allowed_in": "Raman and infrared", "gruneisen_parameter": 0.35, "slope_cm-1_per_GPa": 3.5, "kinetic_energy_and_motion": "S 90%; bends SiS₄ groups"}, {"frequency_cm-1": 293, "symmetry": "A", "allowed_in": "Raman", "gruneisen_parameter": 0.4, "slope_cm-1_per_GPa": 4.2, "kinetic_energy_and_motion": "S 90%; bends SiS₄ groups"}, {"frequency_cm-1": 294, "symmetry": "B2", "allowed_in": "Raman and infrared", "gruneisen_parameter": 0.42, "slope_cm-1_per_GPa": 4.4, "kinetic_energy_and_motion": "S 90%; bends SiS₄ groups"}, {"frequency_cm-1": 298, "symmetry": "B1", "allowed_in": "Raman and infrared", "gruneisen_parameter": 0.42, "slope_cm-1_per_GPa": 4.5, "kinetic_energy_and_motion": "S 89%; bends SiS₄ groups"}, {"frequency_cm-1": 301, "symmetry": "B3", "allowed_in": "Raman and infrared", "gruneisen_parameter": 0.43, "slope_cm-1_per_GPa": 4.7, "kinetic_energy_and_motion": "S 89%; bends SiS₄ groups"}, {"frequency_cm-1": 407, "symmetry": "A", "allowed_in": "Raman", "gruneisen_parameter": 0.36, "slope_cm-1_per_GPa": 5.2, "kinetic_energy_and_motion": "S 100%; stretches Si–S symmetrically"}, {"frequency_cm-1": 407, "symmetry": "B2", "allowed_in": "Raman and infrared", "gruneisen_parameter": 0.36, "slope_cm-1_per_GPa": 5.2, "kinetic_energy_and_motion": "S 100%; stretches Si–S symmetrically"}, {"frequency_cm-1": 409, "symmetry": "B1", "allowed_in": "Raman and infrared", "gruneisen_parameter": 0.33, "slope_cm-1_per_GPa": 4.9, "kinetic_energy_and_motion": "S 100%; stretches Si–S symmetrically"}, {"frequency_cm-1": 409, "symmetry": "B3", "allowed_in": "Raman and infrared", "gruneisen_parameter": 0.34, "slope_cm-1_per_GPa": 5.0, "kinetic_energy_and_motion": "S 100%; stretches Si–S symmetrically"}, {"frequency_cm-1": 500, "symmetry": "A", "allowed_in": "Raman", "gruneisen_parameter": 0.26, "slope_cm-1_per_GPa": 4.7, "kinetic_energy_and_motion": "Si 61%, S 39%; stretches Si–S antisymmetrically"}, {"frequency_cm-1": 501, "symmetry": "B2", "allowed_in": "Raman and infrared", "gruneisen_parameter": 0.26, "slope_cm-1_per_GPa": 4.7, "kinetic_energy_and_motion": "Si 61%, S 39%; stretches Si–S antisymmetrically"}, {"frequency_cm-1": 503, "symmetry": "B1", "allowed_in": "Raman and infrared", "gruneisen_parameter": 0.24, "slope_cm-1_per_GPa": 4.3, "kinetic_energy_and_motion": "Si 61%, S 39%; stretches Si–S antisymmetrically"}, {"frequency_cm-1": 504, "symmetry": "B3", "allowed_in": "Raman and infrared", "gruneisen_parameter": 0.23, "slope_cm-1_per_GPa": 4.2, "kinetic_energy_and_motion": "Si 61%, S 39%; stretches Si–S antisymmetrically"}, {"frequency_cm-1": 536, "symmetry": "A", "allowed_in": "Raman", "gruneisen_parameter": 0.19, "slope_cm-1_per_GPa": 3.6, "kinetic_energy_and_motion": "Si 63%, S 37%; stretches Si–S antisymmetrically"}, {"frequency_cm-1": 537, "symmetry": "B2", "allowed_in": "Raman and infrared", "gruneisen_parameter": 0.2, "slope_cm-1_per_GPa": 3.9, "kinetic_energy_and_motion": "Si 63%, S 37%; stretches Si–S antisymmetrically"}, {"frequency_cm-1": 544, "symmetry": "B1", "allowed_in": "Raman and infrared", "gruneisen_parameter": 0.21, "slope_cm-1_per_GPa": 4.2, "kinetic_energy_and_motion": "Si 62%, S 37%; stretches Si–S antisymmetrically"}, {"frequency_cm-1": 547, "symmetry": "B3", "allowed_in": "Raman and infrared", "gruneisen_parameter": 0.24, "slope_cm-1_per_GPa": 4.7, "kinetic_energy_and_motion": "Si 63%, S 36%; stretches Si–S antisymmetrically"}, {"frequency_cm-1": 563, "symmetry": "A", "allowed_in": "Raman", "gruneisen_parameter": 0.4, "slope_cm-1_per_GPa": 8.1, "kinetic_energy_and_motion": "Si 66%, S 34%; stretches Si–S antisymmetrically"}, {"frequency_cm-1": 565, "symmetry": "B1", "allowed_in": "Raman and infrared", "gruneisen_parameter": 0.43, "slope_cm-1_per_GPa": 8.7, "kinetic_energy_and_motion": "Si 66%, S 34%; stretches Si–S antisymmetrically"}, {"frequency_cm-1": 568, "symmetry": "B2", "allowed_in": "Raman and infrared", "gruneisen_parameter": 0.42, "slope_cm-1_per_GPa": 8.5, "kinetic_energy_and_motion": "Si 66%, S 34%; stretches Si–S antisymmetrically"}, {"frequency_cm-1": 571, "symmetry": "B3", "allowed_in": "Raman and infrared", "gruneisen_parameter": 0.4, "slope_cm-1_per_GPa": 8.2, "kinetic_energy_and_motion": "Si 63%, S 36%; stretches Si–S antisymmetrically"}], "bulk_modulus_GPa": 28, "percent_change_of_axes_for_1_percent_of_volume": {"a": 0.34, "b": 0.24, "c": 0.42}}, "structure": {"cell": {"a": 6.318, "b": 6.667, "c": 17.575}, "sites": [["Cs", "4a", -0.0016, 0.01, 0.0315], ["Tb", "4a", 0.2072, 0.5177, 0.7281], ["Si", "4a", 0.2102, 0.0196, 0.3337], ["S", "4a", 0.0547, 0.5153, 0.0945], ["S", "4a", 0.0666, 0.7477, 0.8544], ["S", "4a", 0.1043, 0.246, 0.8456], ["S", "4a", 0.111, 0.0722, 0.2202]], "relaxed_in": "r²SCAN+rVV10", "starting_structure": "a measured one from the Crystallography Open Database"}, "ground_state": {"method": "r²SCAN+rVV10", "program": "our DFT code", "energy_above_hull_meV_per_atom": 0, "magnetic_order_without_4f_moments": "none"}, "notes_on_the_results": {"notes": ["A separate calculation of its harmonic spectrum, by frozen waves, found no imaginary mode at its own wavevectors."]}, "run_times": {"this_property": ["Our DFT code, r²SCAN+rVV10 relaxation in a fixed cell, 6 runs (28 atoms, 60 k-points): from 27 s (1 step) to 74 s (5 steps) on 16 vCPUs (AMD EPYC), summing to 5.1 min.", "Our DFT code, r²SCAN+rVV10 finite-difference Γ-point phonons with their ground state, 3 runs (28 atoms, 12 k-points): 57 to 69 min each on 16 vCPUs (Intel Xeon), summing to 3.1 h.", "Together these used 51 vCPU-hours."]}}